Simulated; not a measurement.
{"formula": "BaBiO(AsO4)", "space_group": "P-1", "property": "effective masses", "method": {"name": "r²SCAN without spin–orbit coupling or phonons, as the bare bands' conductivity masses, averaged over each edge's carriers at 300 K", "program": "The DFT code and BoltzTraP2 26.3.1", "known_error": "Without spin–orbit coupling, masses in compounds of Tl, Pb, Bi, Po or At can be far off, and in our tests on two lead chalcogenides were about four times the measured ones or more."}, "notes": ["A carrier's mass is the harmonic mean over directions.", "The distance to the next band is the least at one k-point, among the states within 0.1 eV of the edge.", "Spin–orbit coupling on its heavy atoms can change the masses markedly.", "Coordinates of k are in the reciprocal axes of the conventional cell.", "The remaining notes are on the crystal's structure and ground state.", "With spin–orbit coupling a gap in r²SCAN is usually too narrow, so it needn't be nearer the real one than the gap without."], "structure": {"cell": {"a": 6.257, "b": 7.193, "c": 7.257, "alpha": 106.93, "beta": 103.16, "gamma": 108.85}, "sites": [["Ba", "2i", 0.1871, 0.3371, 0.1311], ["Bi", "2i", 0.3872, 0.9521, 0.7444], ["As", "2i", 0.1777, 0.3537, 0.6523], ["O", "2i", 0.0229, 0.6374, 0.2312], ["O", "2i", 0.0423, 0.178, 0.4032], ["O", "2i", 0.2746, 0.9672, 0.9954], ["O", "2i", 0.3414, 0.5939, 0.6507], ["O", "2i", 0.3867, 0.294, 0.7913]], "relaxed_in": "r²SCAN", "starting_structure": "a guess, made by putting other elements into another crystal's structure, and relaxing or resizing it with learned potentials"}, "values": {"electron_mass_mₑ": 0.94, "electron_masses_by_direction_mₑ": {"at 23° from b": 0.6, "at 21° from a": 0.79, "at 21° from the normal to the ab plane": 3.9}, "electron_density_of_states_mass_mₑ": 1.2, "effective_density_of_conduction_states_at_300_K_per_cm3": 3.2e+19, "conduction_bottom_at": "zone-boundary point k = (0.5, −0.5, 0)", "distance_to_the_next_conduction_band_eV": 0.47, "hole_mass_mₑ": 2.4, "hole_masses_by_direction_mₑ": {"at 14° from [01−1]": 1.5, "at 2° from [011]": 2.1, "at 14° from the normal to the bc plane": 8.2}, "hole_density_of_states_mass_mₑ": 3.1, "effective_density_of_valence_states_at_300_K_per_cm3": 1.3e+20, "valence_top_at": "zone-boundary point k = (0.5, −0.5, 0)", "distance_to_the_next_valence_band_eV": 0.21}, "ground_state": {"method": "r²SCAN", "program": "dft", "energy_above_hull_meV_per_atom": 2, "magnetic_order": "none"}, "notes_on_the_results": {"notes": ["The remaining notes are on the crystal's structure and ground state.", "Without spin–orbit coupling, a wide gap in r²SCAN of an oxide of Bi is typically within about 10% of the measured edge of absorption."]}, "run_times": {"this_property": ["r²SCAN single point with band energies, 5 runs (16 atoms, 36 k-points): from 13 s (bands at 106 k-points) to 23 s (bands at 320 k-points) on 16 vCPUs (AMD EPYC), summing to 93 s.", "BoltzTraP2, band interpolation and Boltzmann transport (16 atoms, 4 bands, 629 irreducible k-points): 7 s on 4 vCPUs (Intel Xeon).", "Together these used 25 vCPU-minutes."]}}